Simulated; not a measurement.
{"formula": "HgCdSeS", "space_group": "R3m", "property": "point defect", "of": {"defect": "V on Cd's site"}, "method": {"name": "HSE06 supercell at one k-point, with the atoms held where r²SCAN+rVV10 left them after a search in PBEsol, and corrected for its size", "program": "VASP 6.6.1, with our DFT code for the band gap and the permittivities, and pydefect 0.10.1 for the correction", "known_error": "Twelve levels of V to Ni in five semiconductors, none an oxide or halide, lay 0.2 eV too near the valence band on average and up to 0.75."}, "notes": ["Where V has a partly filled d or f shell, its levels are less sure, since its structures and spins come from semilocal functionals, and a hybrid too can misplace such a shell.", "Only the nearest neighbours are listed, so longer bonds may be left out.", "The remaining notes are on the crystal's structure and ground state.", "The ground state's two gaps alone don't show whether spin–orbit coupling has inverted the bands."], "caution": "Some of these results are doubtful; see the notes after them.", "values": {"host_band_gap_eV": 0.69, "stable_charges": [1, 0], "further_charges_may_be_stable": true, "transition_levels": [{"charges": "+1/0", "above_valence_band_eV": null, "below_conduction_band_eV": null}]}, "structure": {"cell": {"a": 4.239, "c": 20.782}, "sites": [["Hg", "3a", 0, 0, 0], ["Cd", "3a", 0, 0, 0.4917], ["Se", "3a", 0, 0, 0.6192], ["S", "3a", 0, 0, 0.1227]], "relaxed_in": "r²SCAN+rVV10", "starting_structure": "a calculated one from the Alexandria database"}, "ground_state": {"method": "r²SCAN+rVV10", "program": "our DFT code", "energy_above_hull_meV_per_atom": 37, "magnetic_order": "none"}, "notes_on_the_results": {"notes": ["Charges from +3 to −1 were calculated, in a supercell of 48 atoms whose images lie 11.2 Å apart. There, at one mean-value k-point, away from Γ, VASP relaxed 29 defect structures with PBEsol, and then, with r²SCAN+rVV10, the best at each charge that the defect held. A relaxation stops, often at its first step in the second functional, once it is predicted to gain under 4 meV more in the first or 8 meV in the second, and that gain is counted. One that runs out of steps may have up to 50 meV left. The size correction (after Kumagai and Oba) uses a static permittivity of 13.1 to 15.6 by axis, from our DFT code's perturbation theory with r²SCAN. That functional gives this crystal a direct gap of only 0.21 eV, so the permittivity is a rough one, from a coarse k-mesh that avoids the points of high symmetry.", "VASP then ran HSE06 on five of the defect's structures and on the perfect cell, with the atoms held. Those are the states that were stable in r²SCAN or might become so, with any other spin that lay lowest in PBEsol but that neither of the two could hold, and the hybrid hasn't tested any other charge. The valence-band top is the perfect cell's highest level, moved by r²SCAN's step from its k-point to the true top, and the gap of 0.7 eV is HSE06's by our DFT code. These values leave out spin–orbit coupling, which narrows the ground state's gap by 0.08 eV.", "As the Fermi level rises through the gap, the defect's charge goes from +1 to 0. (+1/0) isn't settled: at a charge of 0, a further electron may well be held like the one before it, but this method can't show by how much. It isn't known whether the defect can turn negative.", "Counting from the valence-band top, the study from r²SCAN+rVV10's energies, in the same gap, has (+1/0) not settled.", "At a charge of +1, with two unpaired electrons and 91% of the atoms' spin on one V, it has 3 S at 2.35 Å and 1 Se at 2.45 Å, where Cd had 3 S at 2.56 Å and 1 Se at 2.65 Å.", "In HSE06 some of the charge is in a band at a charge of −1, so that state is left out.", "These further numbers aren't settled. By HSE06's own states, at +3, +2, +1, 0 and −1, (+1/0) lies 0.31 eV inside the conduction band.", "The remaining notes are on the crystal's structure and ground state.", "In r²SCAN+rVV10, a gap as narrow as this crystal's is often half the real one, or less."]}, "run_times": {"this_property": ["Our DFT code, r²SCAN single point, 2 runs (4 atoms): 6 s (108 k-points) and 12 s (392 k-points) on 4 vCPUs (AMD EPYC).", "Our DFT code, r²SCAN single point with band energies, 4 runs (4 atoms, 242 k-points): from 7 s (bands at 12 k-points) to 20 s (bands at 150 k-points) on 4 vCPUs (AMD EPYC), summing to 45 s.", "Our DFT code, HSE06 single point with band energies, 2 runs (4 atoms, 196 k-points): 29 s (bands at 1 k-point) and 58 s (bands at 3 k-points) on 16 vCPUs (AMD EPYC).", "Our DFT code, r²SCAN single point with band energies (4 atoms, 196 k-points, bands at 4 k-points): 8 s on 4 vCPUs (Intel Xeon Platinum 8488C).", "Our DFT code, r²SCAN DFPT permittivity and Born charges with their ground state (4 atoms, 108 k-points): 4.6 min on 4 vCPUs (Intel Xeon Platinum 8259CL).", "Our DFT code, r²SCAN DFPT Γ-point phonons with their ground state (4 atoms, 108 k-points): 3.9 min on 4 vCPUs (Intel Xeon 6975P-C).", "pydefect, finite-size charge corrections, 33 runs: 2 to 3 s each on 4 vCPUs (AMD EPYC), summing to 82 s.", "Its runs, timed or not, include those on the perfect crystal, and the semilocal search for the defect's structures."]}}